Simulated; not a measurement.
{"formula": "Hf4MoIr3", "space_group": "I4/mmm", "property": "electric field gradients and quadrupole couplings", "method": {"name": "r²SCAN", "program": "dft", "known_error": "These runs use's own PAW data, which differ from the ground state's."}, "notes": ["The gradients are for atoms at rest. Vzz is the tensor's principal value of largest size. A coupling is the size of eQVzz/h, for the isotope's tabulated quadrupole moment Q (Stone, IAEA, INDC(NDS)-0833, 2021). A site's number counts its element's sites in the structure's order.", "Spin–orbit coupling is left out, which can move the gradients at and beside Hf and Ir. In our tests it moved some heavy elements' by next to nothing, and Bi's in Bi₂Se₃ by over half."], "caution": "Some of these results are doubtful; see the notes after them.", "structure": {"cell": {"a": 4.656, "c": 12.85}, "sites": [["Hf", "8g", 0, 0.5, 0.125], ["Mo", "2a", 0, 0, 0], ["Ir", "2b", 0, 0, 0.5], ["Ir", "4e", 0, 0, 0.2509]], "relaxed_in": "r²SCAN", "starting_structure": "a calculated one from the Alexandria database"}, "values": {"sites": {"Hf": {"Vzz_1e21_V_per_m2": -2.87, "asymmetry": 0.64, "isotope": "177Hf", "quadrupole_coupling_size_MHz": 234, "highest_NQR_line_MHz": 48.0}, "Mo": {"Vzz_1e21_V_per_m2": null}, "Ir1": {"Vzz_1e21_V_per_m2": 15.5, "asymmetry": 0.0, "Vzz_axis": "along c", "isotope": "191Ir", "quadrupole_coupling_size_MHz": 305, "highest_NQR_line_MHz": 153}, "Ir2": {"Vzz_1e21_V_per_m2": -12.2, "asymmetry": 0.0, "Vzz_axis": "along c", "isotope": "191Ir", "quadrupole_coupling_size_MHz": 240, "highest_NQR_line_MHz": 120}}}, "ground_state": {"method": "r²SCAN", "program": "dft", "energy_above_hull_meV_per_atom": 3, "magnetic_order": "none"}, "notes_on_the_results": {"notes": ["In 10²¹ V/m², Vzz comes out as −0.48 (asymmetry 0.00) at Mo. That isn't given as a value, since it changes much with the k-points.", "By Löwdin's projections in the DFT code, Ir1's d orbitals hold 7.87 electrons, and dxy + dx²−y² − (dxz + dyz)/2 − dz² is +0.01, with z along the axis of Vzz; Ir2's d orbitals hold 8.01 electrons, and dxy + dx²−y² − (dxz + dyz)/2 − dz² is +0.07, with z along the axis of Vzz. These counts move charge from anions to cations, so they compare only between sites with like neighbours, and to about 0.03 electron. A positive imbalance makes Vzz more positive, but uneven p orbitals, which aren't counted, often outweigh it.", "The gradient at Ir1 and Ir2 is less sure than the known error says.", "At Hf, a coarser mesh of k-points may change the gradient by up to a quarter, or by 0.04 × 10²¹ V/m² where it is small."]}, "run_times": {"this_property": ["r²SCAN single point with electric field gradients (8 atoms, 3,087 k-points): 2.0 min on 4 vCPUs (Intel Xeon).", "r²SCAN single point with electric field gradients on a coarser k-mesh as a check (8 atoms, 1,600 k-points): 52 s on 4 vCPUs (Intel Xeon).", "r²SCAN single point (8 atoms, 800 k-points): 33 s on 4 vCPUs (AMD EPYC).", "Together these used 14 vCPU-minutes."]}}